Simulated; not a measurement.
{"formula": "Pb3Bi2S6", "space_group": "C2/m", "property": "relaxed structure and formation energy", "method": {"name": "r²SCAN+rVV10", "program": "dft", "known_error": "On compounds with a large volume per atom in our tests, it missed measured formation enthalpies by 0.06 eV per atom and volumes by 1.7% on average. Its competing phases and elements may have used any of our builds. Put on one zero, their energies agreed within 0.13 meV per atom in nine of ten, but about one magnetic run in fifty ended in another state."}, "notes": ["A learned potential took the relaxation's first steps, and DFT finished it. No distortion of lower symmetry was looked for, except any that an order of spins or orbitals brings, so the crystal may be unstable against one.", "The values with spin–orbit coupling rest on a further run, with no atom moved. All the others leave it out. In our tests on four compounds of Pb, formation energies lay 0.12 eV per atom below measured enthalpies on average without the coupling, and 0.03 below with it.", "The hull is built from a list of measured and predicted phases of these elements, in the same method. Most of those were relaxed by a learned potential and then loosely by DFT, which in a few left the potential's cell as it was.", "Without spin–orbit coupling, which lowers free atoms of Tl, Pb, Bi and Po, the cohesive energy is too high.", "A label such as Pb1 counts that element's sites, in the structure's order.", "The formation energy is relative to fcc Pb, rhombohedral Bi and orthorhombic S₈.", "Its two gaps alone don't show whether spin–orbit coupling has inverted the bands.", "Without spin–orbit coupling, the gap in r²SCAN+rVV10 of a compound of Pb, Bi or Po can be far wider than the real one, as it is in PbTe and Bi₂Te₃.", "With spin–orbit coupling a gap in r²SCAN+rVV10 is usually too narrow, unless the bands are inverted, so it needn't be nearer the real one than the gap without."], "structure": {"cell": {"a": 13.523, "b": 4.074, "c": 20.939, "beta": 92.71}, "sites": [["Pb", "4i", 0.0775, 0, 0.3643], ["Pb", "4i", 0.1742, 0, 0.7639], ["Pb", "4i", 0.3643, 0, 0.0456], ["Bi", "4i", 0.0959, 0, 0.1352], ["Bi", "4i", 0.3589, 0, 0.4506], ["S", "2a", 0, 0, 0], ["S", "2c", 0, 0, 0.5], ["S", "4i", 0.1829, 0, 0.2504], ["S", "4i", 0.266, 0, 0.8977], ["S", "4i", 0.2697, 0, 0.5822], ["S", "4i", 0.4356, 0, 0.3358], ["S", "4i", 0.464, 0, 0.1637]], "relaxed_in": "r²SCAN+rVV10", "before_relaxation": {"source": "a calculated one from the Materials Project", "space_group": "C2/m", "cell": {"a": 13.616, "b": 4.095, "c": 21.116, "beta": 92.73}, "sites": [["Pb", "4i", 0.0766, 0, 0.3647], ["Pb", "4i", 0.176, 0, 0.7652], ["Pb", "4i", 0.3658, 0, 0.0462], ["Bi", "4i", 0.0973, 0, 0.1349], ["Bi", "4i", 0.3588, 0, 0.451], ["S", "2a", 0, 0, 0], ["S", "2c", 0, 0, 0.5], ["S", "4i", 0.1832, 0, 0.2497], ["S", "4i", 0.2646, 0, 0.8973], ["S", "4i", 0.269, 0, 0.5809], ["S", "4i", 0.4365, 0, 0.3369], ["S", "4i", 0.4665, 0, 0.1625]]}}, "values": {"formation_energy_eV_per_atom": -0.57, "energy_above_hull_meV_per_atom": 4, "cohesive_energy_eV_per_atom": 3.56, "band_gap_eV": 0.76, "gap_is_direct": true, "least_direct_gap_eV": 0.76, "density_g_per_cm3": 7.1, "volume_Å3_per_atom": 26.19, "magnetic_order": "none", "formation_energy_with_spin_orbit_eV_per_atom": -0.447, "band_gap_with_spin_orbit_eV": 0.26, "least_direct_gap_with_spin_orbit_eV": 0.26, "dimensions_of_bonding": 3, "is_polar": false, "nearest_neighbours_Å": {"Bi–S": 2.63, "Pb–S": 2.76}, "neighbours": {"Pb1 and Pb3": "6 S at 2.76 to 3.31 Å", "Pb2": "7 S at 2.83 to 3.23 Å", "Bi1 and Bi2": "6 S at 2.63 to 3.06 Å [BiS₆ octahedron, uneven bonds, angles 87 to 96°]", "S1": "4 Pb at 2.93 Å and 2 Bi at 3.06 Å", "S2": "4 Bi at 2.95 Å and 2 Pb at 3.08 Å", "S3": "1 Bi at 2.63 Å and 3 Pb (2 at 2.83 and 1 at 2.84 Å)", "S4": "2 Bi at 2.87 Å and 4 Pb (2 at 2.98, 1 at 3.01 and 1 at 3.31 Å)", "S5": "3 Bi (2 at 2.74 and 1 at 3.06 Å) and 2 Pb at 3.07 Å", "S6": "1 Bi at 2.66 Å and 4 Pb (2 at 2.84 and 2 at 3.23 Å)", "S7": "3 Pb (1 at 2.76 and 2 at 3.20 Å) and 2 Bi at 2.79 Å"}, "lowest_mixture_of_other_formulas": [{"formula": "PbBi2S4", "space_group": "Pnma", "share_of_atoms": 0.636, "formation_energy_eV_per_atom": -0.519, "structure_is_from": "the Materials Project"}, {"formula": "PbS", "space_group": "Fm-3m", "share_of_atoms": 0.364, "formation_energy_eV_per_atom": -0.671, "structure_is_from": "the Materials Project"}], "energy_above_that_mixture_meV_per_atom": 4}, "measured": ["Measured: density 7.08 g/cm³ (xilingolite, directly measured).", "Measured: density 7.07 g/cm³ (xilingolite, calculated from measured cell, X-ray cell).", "Measured on Bi2Pb3S6 (Cmcm): volume 25.89 Å³/atom (diffraction)."], "notes_on_the_results": {"notes": ["Through its 6 S, Pb1 shares edges with 3 Pb and 5 Bi, and corners with 5 Pb (Pb–S–Pb 117 to 180°) and 3 Bi. Through its 7 S, Pb2 shares faces with 2 Pb, edges with 3 Pb and 3 Bi, and corners with 5 Pb and 4 Bi. Through its 6 S, Pb3 shares edges with 7 Pb and 5 Bi, and corners with 3 Pb (Pb–S–Pb 179 to 180°) and 2 Bi. Through its 6 S, Bi1 shares edges with 8 Pb and 2 Bi, and corners with 5 Pb and 1 Bi (Bi–S–Bi 180°). Through its 6 S, Bi2 shares edges with 5 Pb and 5 Bi, and corners with 4 Pb and 2 Bi (Bi–S–Bi 180°).", "Another structure of this formula, one from the Materials Project in space group Cmcm, lies 7 meV per atom above the crystal.", "The relaxed crystal is itself among the listed phases, one from the Materials Project, and the Materials Project or the COD lists a sample in its space group.", "No moments survive from a start with parallel spins.", "The band gap is direct, at the zone-boundary point k = (1, 0, 0). Here k is in the reciprocal axes of the conventional cell."]}, "run_times": {"relaxation_and_ground_state": ["The learned potential PET-MAD, first guess at the structure, which DFT may not use (22 atoms): 16 s on 4 vCPUs (Intel Xeon).", "r²SCAN+rVV10 single point (22 atoms, 24 k-points, spin-polarised): 11 s on 16 vCPUs (AMD EPYC).", "r²SCAN+rVV10 single point (22 atoms, 24 k-points): 17 s on 4 vCPUs (AMD EPYC).", "r²SCAN+rVV10 relaxation, 2 runs (22 atoms): 17 s (80 k-points, 2 steps) and 22 s (40 k-points, 8 steps) on 16 vCPUs (AMD EPYC).", "r²SCAN+rVV10 single point with band energies, 2 runs (22 atoms, 48 k-points): 10 s (bands at 6 k-points) and 23 s (bands at 77 k-points) on 16 vCPUs (AMD EPYC).", "r²SCAN+rVV10+SOC single point with band energies, 2 runs (22 atoms, 24 k-points): 25 s (with a search for the band edges over many further k-points) and 40 s (bands at 9 k-points) on 16 vCPUs.", "Together these used 42 vCPU-minutes."]}}